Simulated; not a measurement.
{"formula": "ScCoSb", "space_group": "P6_3mc", "property": "a calculation that gave no result", "of": {"calculation": "magnetocrystalline anisotropy", "settings": {"functional": "r2SCAN", "self-consistent": false}}, "method": {"name": "magnetocrystalline anisotropy, for the crystal as relaxed in r²SCAN", "program": "dft"}, "notes": ["The remaining notes are on the crystal's structure and ground state.", "r²SCAN puts the magnetic metals Cr, Fe and Co too low in energy beside many of their compounds, so one that has been made can seem unstable, most of all where that element is among its competing phases.", "r²SCAN can give a metal moments that are too large, or that the real one lacks, and can choose the wrong order."], "caution": "The crystal's structure or ground state is in some doubt; see the notes after the results.", "structure": {"cell": {"a": 4.328, "c": 6.721}, "sites": [["Sc", "2a", 0, 0, 0], ["Co", "2b", "1/3", "2/3", 0.1667], ["Sb", "2b", "1/3", "2/3", 0.7635]], "relaxed_in": "r²SCAN", "starting_structure": "a calculated one from the Open Quantum Materials Database"}, "ground_state": {"method": "r²SCAN", "program": "dft", "energy_above_hull_meV_per_atom": 120, "magnetic_order": "antiferromagnetic"}, "notes_on_the_results": {"notes": ["The anisotropy is not settled, since spin–orbit coupling cants the spins or mixes the levels too strongly for second variation to hold. Second variation gives K = 25.49 MJ/m³, which isn't given as a value. Spin–orbit coupling is added to the collinear state by second variation. In r²SCAN the spin moments within atomic spheres are Sc ±0.06, Co ±1.14 μB. The finest k-mesh has 2,000 points, with 125 empty bands and a smearing of 0.1 eV.", "The remaining notes are on the crystal's structure and ground state.", "Another structure of this formula, one built by analogy with a form of ScCoP, in space group Pnma, lies 22 meV per atom below the crystal.", "In its magnetic order, a distortion shifts atoms by up to 0.01 Å, which is averaged out in the structure that is given."]}, "run_times": {"this_calculation": ["r²SCAN single point with force-theorem magnetic anisotropy, 2 runs (12 atoms, 250 k-points, spin-polarised): 3.4 min and 5.8 min (2,000-point k-mesh for the non-self-consistent bands) on 16 vCPUs.", "pymatgen, Ewald sums of magnetic dipoles: 1 s on 4 vCPUs (AMD EPYC).", "Together these used 2.5 vCPU-hours."]}}